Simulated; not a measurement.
{"formula": "CaVSeO6", "space_group": "P-31c", "property": "band gap", "method": {"name": "HSE06, without phonons or spin–orbit coupling", "program": "dft", "known_error": "In our tests on seven magnetic oxides of Ti or V, HSE06's gap was 0.9 to 2.2 eV wider than the measured one."}, "notes": ["Whether the gap is direct is judged in the zone of the magnetic cell, which is twice as large as the crystal's primitive cell and folds its bands.", "Excitations within a partly filled d shell can absorb light far below this gap.", "The remaining notes are on the crystal's structure and ground state.", "r²SCAN can choose the wrong magnetic order, or give one to a crystal that really has none."], "caution": "The crystal's structure or ground state is in some doubt; see the notes after the results.", "structure": {"cell": {"a": 4.958, "c": 9.994}, "sites": [["Ca", "2b", 0, 0, 0], ["V", "2c", "1/3", "2/3", 0.25], ["Se", "2d", "2/3", "1/3", 0.25], ["O", "12i", 0.0164, 0.3907, 0.6464]], "relaxed_in": "r²SCAN", "starting_structure": "a calculated one from the Alexandria database"}, "values": {"band_gap_eV": 2.82, "gap_type": "indirect, but nearly direct", "least_direct_gap_eV": 2.83, "sizes_of_the_largest_moments_within_atomic_spheres_μB": {"V": 0.77}}, "ground_state": {"method": "r²SCAN", "program": "dft", "energy_above_hull_meV_per_atom": 140, "band_gap_eV": 0.76, "magnetic_order": "antiferromagnetic"}, "notes_on_the_results": {"notes": ["The remaining notes are on the crystal's structure and ground state.", "In its magnetic order, a distortion strains the crystal by up to 0.2%, which is averaged out in the structure that is given."]}, "run_times": {"this_property": ["HSE06 single point with band energies (36 atoms, 18 k-points, bands at 7 k-points, spin-polarised): 1.7 min on 16 vCPUs (AMD EPYC)."]}}